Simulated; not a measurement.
{"formula": "NaCeOsH6", "space_group": "F-43m", "property": "refractive index and optical absorption", "method": {"name": "r²SCAN by independent particles, moved to HSE06's gap, without excitons, local fields, phonons or spin–orbit coupling", "program": "dft", "known_error": "We have no test on magnets, and in our tests on 54 other crystals with direct gaps over 1.2 eV, it missed the refractive index measured below the gap by 3% on average."}, "notes": ["Spin–orbit coupling, which is left out, splits a partly filled f shell, and may change the gap and this spectrum markedly.", "The onsets share the error of HSE06's gap. We have no test on such magnets, and in our tests on 44 magnetic insulators of 3d metals HSE06 missed the measured gap by 0.7 eV on average.", "The remaining notes are on the crystal's structure and ground state.", "r²SCAN leaves the 4f electron of trivalent Ce at the Fermi level, which can make an insulator a metal. A partly filled 4f shell has several states in r²SCAN, and a calculation can end in one that is up to 0.1 eV per atom above the lowest.", "r²SCAN can choose the wrong magnetic order, or give one to a crystal that really has none."], "caution": "Some of these results are doubtful; see the notes after them.", "values": {"refractive_index_at_long_wavelengths": 2.1, "electronic_permittivity": 4.41, "refractive_index_at_589_nm": 2.16, "abbe_number": 25, "onset_of_direct_absorption_at_1_per_μm_eV": 3.4, "onset_above_band_gap_eV": 0.13, "onset_of_direct_absorption_at_10_per_μm_eV": 3.42, "direct_absorption_at_589_nm_per_μm": 0, "efficiency_of_an_ideal_solar_cell_0.5_μm_thick_by_direct_absorption_percent": 1.0}, "structure": {"cell": {"a": 7.258}, "sites": [["Na", "4a", 0, 0, 0], ["Ce", "4b", 0.5, 0.5, 0.5], ["Os", "4c", 0.25, 0.25, 0.25], ["H", "24g", 0.0138, 0.25, 0.25]], "relaxed_in": "r²SCAN", "starting_structure": "a calculated one, made by putting other elements into a structure from the Materials Project or the Crystallography Open Database and relaxing it with the learned potential PET-OMat"}, "ground_state": {"method": "r²SCAN", "program": "dft", "energy_above_hull_meV_per_atom": 0, "magnetic_order": "ferromagnetic", "kind_of_order_is_decided_in_this_method": false}, "notes_on_the_results": {"notes": ["Every transition is moved up by 2.54 eV, which makes the least direct gap 3.40 eV, as in HSE06. The band gap in HSE06 is 3.27 eV, and without phonons nothing is absorbed between the two.", "The transition across r²SCAN's least direct gap, at X, is weak: its Kane energy 2|p|²/m is 0.02 eV, as a mean over polarisations. No transition at that point up to 3.0 eV higher has a mean Kane energy of 1 eV. But absorption is strong just above that gap, so the transition across the least direct gap doesn't describe the edge.", "Up to 10 eV, the mean ε₂, smoothed by 0.1 eV, has 5 peaks, of which the lowest in energy and the most prominent are 0.33 at 4.3 eV, 3.5 at 6.0 eV, 7.7 at 7.4 eV and 10 at 8.8 eV.", "The shift exceeds the gap that it corrects, so the strength of the absorption near the edge is uncertain. Where that absorption is strong, the index is uncertain too, even at long wavelengths. In a magnet one shift for all transitions is crude, and those within an ion's own shell, which colour many such crystals, are missing. If p, d or f levels of Os form a band edge, spin–orbit coupling mixes them, which can brighten a weak or forbidden transition, though not one that parity forbids. r²SCAN misplaces the f levels of Ce, so the transitions from or to them are unreliable.", "The remaining notes are on the crystal's structure and ground state.", "The magnetic order is undecided, since the lowest states are too close to rank with confidence.", "The gap depends on the order: in r²SCAN and on the same k-points, another state, with opposed spins and no net moment, has a gap that is 0.05 eV wider.", "Beside the open 4f shell of trivalent Ce, the gap in r²SCAN usually opens at the 4f levels, and one of this size was typically a third of HSE06's in our tests."]}, "run_times": {"this_property": ["HSE06 single point with band energies (9 atoms, 4×4×4 k-mesh, bands at 2 k-points, spin-polarised): 23 s on 16 vCPUs (AMD EPYC).", "r²SCAN single point with independent-particle optics, 2 runs (9 atoms, 8×8×8 k-mesh, spin-polarised): 29 s (1 k-point for the optics, 29 empty bands) and 2.7 min (41 empty bands, k·p interpolation between the k-points) on 4 vCPUs (Intel Xeon).", "Together these used 19 vCPU-minutes."]}}